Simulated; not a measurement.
{"formula": "Sm", "space_group": "R-3m", "property": "sound speeds, the Debye temperature, and rough estimates of the thermal conductivity", "method": {"name": "Christoffel's equation for sound, starting from the crystal as relaxed in PBEsol", "program": "dft", "run_in": "PBEsol", "by_quantity": ["Debye temperature, longitudinal speed of sound, transverse speed of sound: PBEsol, from the elastic constants"], "in_general": "The elastic constants, from strained cells in the ground state's own method, give the speeds and the Debye temperature. Cahill's model gives the conductivity of a glass, and Slack's formula a rough one for the crystal, with no scattering calculated and the anharmonicity guessed from Poisson's ratio. In our test on 51 measured crystals, with r²SCAN's elastic constants, Slack's was typically off by a factor of 2.6, either way. The ground state's own program gives the stresses. Our own scripts fit the elastic constants to them, and apply the published formulas.", "caveats": ["Our PAW files hold the 4f electrons of Sm in the core, as those of a trivalent ion, so its 4f moments and levels are left out unless a method treats that shell by name."]}, "values": {"longitudinal_sound_speed_of_a_polycrystal_in_km/s": 3.03, "shear_sound_speed_of_a_polycrystal_in_km/s": 1.76, "Debye_mean_of_the_sound_speeds_in_km/s": 1.95, "highest_sound_speed_in_any_direction_in_km/s": 3.22, "lowest_sound_speed_in_any_direction_in_km/s": 1.57, "acoustic_impedance_of_a_polycrystal_in_MRayl": 23.8, "Debye_temperature_from_the_elastic_constants_in_K": 183, "least_lattice_thermal_conductivity_at_300_K_by_Cahill's_model_in_W/(m_K)": 0.35, "lattice_thermal_conductivity_at_300_K_by_Slack's_formula_in_W/(m_K)": null}, "structure": {"cell": {"a": 3.581, "c": 25.798}, "sites": [["Sm", "3a", 0, 0, 0], ["Sm", "6c", 0, 0, 0.2226]], "relaxed_in": "PBEsol", "starting_structure": "a measured one from the Crystallography Open Database"}, "notes_on_the_results": {"notes": ["Sound, from the elastic constants by the DFT code's PBEsol: in a polycrystal 3.03 km/s lengthwise and 1.76 in shear, from a bulk modulus of 39.7 GPa, a shear modulus of 24.3 GPa and a density of 7.84 g/cm³. Its acoustic impedance is 23.8 MRayl.", "The three waves' speeds in km/s are 3.09, 1.87 and 1.57 along a; 3.22, 1.65 and 1.65 along c. Over all directions they range from 1.57 to 3.22.", "Debye temperature: 183 K, from a mean speed of 1.95 km/s, which is over the single crystal's directions and weights the slowest waves most.", "Cahill's model gives 0.35 W/(m K) at 300 K for the conductivity that its lattice would have as a glass, which is roughly the least that it could have.", "In PBEsol it is a metal, whose electrons carry and scatter heat, so Slack's estimate is left out."]}, "run_times": {"this_calculation": ["PBEsol relaxation in a fixed cell for the elastic constants, 4 runs (3 atoms, 21×21×21 k-mesh): from 17 s (2 steps) to 40 s (3 steps) on 16 vCPUs, summing to 1.9 min."]}}